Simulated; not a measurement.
{"formula": "LiZrO(PO4)", "space_group": "C2/c", "property": "Bader charges", "method": {"name": "r²SCAN, with Bader's analysis of the density", "program": "our DFT code", "known_error": "In our tests on over 100 crystals, our DFT code's and VASP's mean charges of an element differed by 0.01 e in the median, and by about 0.3 e at most, in perchlorates, where our DFT code's match a calculation with all the electrons."}, "notes": ["Sites are numbered by element in the order of the structure's list, and are given only where an element's atoms differ by 0.05 e or more.", "A Bader charge is not an oxidation state: in a salt it's usually smaller, and in an alloy it also counts how the atoms share the space.", "Our own script averages the atoms' charges, and gives any maximum of the density on a bond between two like atoms of a non-metal or metalloid to those atoms.", "The remaining notes are on the crystal's structure and ground state.", "The gap in r²SCAN is typically 20 to 30% too narrow, by our tests."], "values": {"mean_charges_e": {"Li": 0.91, "Zr": 2.77, "P": 3.9, "O": -1.52}, "charges_of_unlike_sites_e": {"O1": -1.36, "O2": -1.55, "O3": -1.56}, "mean_basin_volumes_Å3": {"Li": 3.5, "Zr": 10.1, "P": 2.8, "O": 16.9}}, "structure": {"cell": {"a": 7.604, "b": 8.024, "c": 7.54, "beta": 118.77}, "sites": [["Li", "4e", 0, 0.3195, 0.25], ["Zr", "4a", 0, 0, 0], ["P", "4e", 0, 0.6384, 0.25], ["O", "4e", 0, 0.0888, 0.25], ["O", "8f", 0.017, 0.2522, 0.5919], ["O", "8f", 0.1802, 0.4812, 0.8517]], "relaxed_in": "r²SCAN", "starting_structure": "a calculated one from the Alexandria database"}, "ground_state": {"method": "r²SCAN", "program": "our DFT code", "energy_above_hull_meV_per_atom": 41, "magnetic_order": "none"}, "run_times": {"this_property": ["Our DFT code, r²SCAN single point with Bader charges (16 atoms, 180 k-points): 40 s on 4 vCPUs (Intel Xeon)."]}}